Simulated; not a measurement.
{"formula": "Pb4HgF10", "space_group": "R-3m", "property": "effective masses", "method": {"name": "r²SCAN without spin–orbit coupling or phonons, as the bare bands' conductivity masses, averaged over each edge's carriers at 300 K", "program": "The DFT code and BoltzTraP2 26.3.1", "known_error": "We have no test on bands as narrow as its holes', whose masses depend strongly on the functional, and whose real carriers often hop as small polarons, while in our tests the electrons' masses of 12 semiconductors were 8% off HSE06's."}, "notes": ["A carrier's mass is the harmonic mean over directions.", "The distance to the next band is the least at one k-point, among the states within 0.1 eV of the edge.", "Spin–orbit coupling on its heavy atoms can change the masses markedly.", "Values are capped at 50 mₑ. A heavier mass is only rough, and the interpolation's noise can make it far too light.", "Coordinates of k are in the reciprocal axes of the conventional cell.", "The remaining notes are on the crystal's structure and ground state.", "Without spin–orbit coupling, the gap in r²SCAN of a halide of Tl or Pb is typically about 10% too narrow."], "values": {"electron_mass_mₑ": 1.6, "electron_masses_by_direction_mₑ": {"in the ab plane": 1.0, "along c": "over 50"}, "electron_density_of_states_mass_mₑ": 1.9, "effective_density_of_conduction_states_at_300_K_per_cm3": 6.6e+19, "conduction_bottom_at": "Γ", "distance_to_the_next_conduction_band_eV": 2.59, "hole_mass_mₑ": 6.7, "hole_masses_by_direction_mₑ": {"in the ab plane": 4.8, "along c": 37}, "hole_density_of_states_mass_mₑ": 19, "effective_density_of_valence_states_at_300_K_per_cm3": 2.1e+21, "valence_top_at": "near k = (0.29, 0.29, 0)", "distance_to_the_next_valence_band_eV": 0.0}, "structure": {"cell": {"a": 4.154, "c": 50.232}, "sites": [["Pb", "6c", 0, 0, 0.2009], ["Pb", "6c", 0, 0, 0.3967], ["Hg", "3a", 0, 0, 0], ["F", "6c", 0, 0, 0.0458], ["F", "6c", 0, 0, 0.15], ["F", "6c", 0, 0, 0.2529], ["F", "6c", 0, 0, 0.3477], ["F", "6c", 0, 0, 0.4487]], "relaxed_in": "r²SCAN", "starting_structure": "a calculated one from the Alexandria database"}, "ground_state": {"method": "r²SCAN", "program": "dft", "energy_above_hull_meV_per_atom": 5, "magnetic_order": "none"}, "notes_on_the_results": {"notes": ["Electrons, whose edge lies at Γ: 1.04 mₑ in the ab plane and 56000 along c, with a harmonic mean of 1.56. Their density-of-states mass, with all bands and valleys, is 1.91 mₑ. At the edge's own wavevector, the next band lies 2.64 eV higher. Among the states within 0.1 eV of the edge, that vertical distance falls to about 2.59 eV."]}, "run_times": {"this_property": ["r²SCAN single point with band energies, 2 runs (15 atoms, 49 k-points): 11 s (bands at 1 k-point) and 18 s (bands at 28 k-points) on 4 vCPUs (Intel Xeon).", "r²SCAN single point with band energies, 4 runs (15 atoms, 49 k-points): from 15 s (bands at 320 k-points) to 41 s (bands at 256 k-points) on 16 vCPUs, summing to 1.9 min.", "BoltzTraP2, band interpolation and Boltzmann transport (15 atoms, 5 bands, 406 irreducible k-points): 5 s on 4 vCPUs (AMD EPYC).", "Together these used 33 vCPU-minutes."]}}